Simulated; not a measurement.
{"formula": "PtAg2Au5", "space_group": "Pbam", "property": "Bader charges", "method": {"name": "r²SCAN, with Bader's analysis of the density", "program": "our DFT code", "known_error": "In our tests on over 100 crystals, our DFT code's and VASP's mean charges of an element differed by 0.01 e in the median, and by about 0.3 e at most, in perchlorates, where our DFT code's match a calculation with all the electrons."}, "notes": ["A Bader charge is not an oxidation state: in a salt it's usually smaller, and in an alloy it also counts how the atoms share the space.", "Our own script averages the atoms' charges, and gives any maximum of the density on a bond between two like atoms of a non-metal or metalloid to those atoms.", "Electrons between the atoms, as in an electride, count as an atom's unless the density has a maximum there.", "The values leave out spin–orbit coupling."], "values": {"mean_charges_e": {"Pt": -0.21, "Ag": 0.31, "Au": -0.08}, "mean_basin_volumes_Å3": {"Pt": 18.0, "Ag": 14.8, "Au": 17.8}}, "structure": {"cell": {"a": 5.777, "b": 11.53, "c": 4.104}, "sites": [["Pt", "2a", 0, 0, 0], ["Ag", "4h", 0.2449, 0.3748, 0.5], ["Au", "2c", 0, 0.5, 0], ["Au", "4g", 0.0073, 0.7517, 0], ["Au", "4h", 0.2408, 0.1223, 0.5]], "relaxed_in": "r²SCAN", "starting_structure": "a calculated one from the Alexandria database"}, "ground_state": {"method": "r²SCAN", "program": "our DFT code", "energy_above_hull_meV_per_atom": 5, "magnetic_order": "none"}, "run_times": {"this_property": ["Our DFT code, r²SCAN single point with Bader charges (16 atoms, 324 k-points): 30 s on 16 vCPUs (Intel Xeon)."]}}